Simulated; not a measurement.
{"formula": "Ta2GaB", "space_group": "P6_3/mmc", "property": "Bader charges", "method": {"name": "r²SCAN, with Bader's analysis of the density", "program": "our DFT code", "known_error": "In our tests on over 100 crystals, our DFT code's and VASP's mean charges of an element differed by 0.01 e in the median, and by about 0.3 e at most, in perchlorates, where our DFT code's match a calculation with all the electrons."}, "notes": ["A Bader charge is not an oxidation state: in a salt it's usually smaller, and in an alloy it also counts how the atoms share the space.", "Our own script averages the atoms' charges, and gives any maximum of the density on a bond between two like atoms of a non-metal or metalloid to those atoms.", "Electrons between the atoms, as in an electride, count as an atom's unless the density has a maximum there.", "The values leave out spin–orbit coupling."], "values": {"mean_charges_e": {"Ta": 1.25, "Ga": -0.71, "B": -1.8}, "mean_basin_volumes_Å3": {"Ta": 14.2, "Ga": 19.2, "B": 11.7}}, "structure": {"cell": {"a": 3.184, "c": 13.521}, "sites": [["Ta", "4f", "1/3", "2/3", 0.5925], ["Ga", "2c", "1/3", "2/3", 0.25], ["B", "2a", 0, 0, 0]], "relaxed_in": "r²SCAN", "starting_structure": "a calculated one from the Open Quantum Materials Database"}, "ground_state": {"method": "r²SCAN", "program": "our DFT code", "energy_above_hull_meV_per_atom": 72, "magnetic_order": "none"}, "run_times": {"this_property": ["Our DFT code, r²SCAN single point with Bader charges (8 atoms, 1,024 k-points): 31 s on 4 vCPUs (Intel Xeon)."]}}